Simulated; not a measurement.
{"formula": "Ti5Sb3", "space_group": "Pnma", "property": "plasma frequency and Fermi velocity", "method": {"name": "r²SCAN", "program": "The DFT code and BoltzTraP2 26.3.1", "known_error": "In our tests on 28 metals, its plasma frequencies missed the measured ones by 13% in the median and were mostly too high, most of all in the magnets Fe and FeSn, at 1.7 and 2.6 times the measured."}, "notes": ["BoltzTraP2 interpolated the bands from 1008 irreducible k-points. The sums over the Fermi surface are at 300 K, without spin–orbit coupling. The plasma frequency is Drude's, unscreened. All electrons are taken to have one mean free path λ, which isn't calculated. Correlations that make electrons heavier are left out.", "These are the figures of the magnetic order that is given, and can change much with that order."], "caution": "Some of these results are doubtful; see the notes after them.", "values": {"plasma_frequency_eV": 1.0, "rms_fermi_velocity_1e5_m_per_s": 1.02, "resistivity_times_mean_free_path_1e-16_ohm_m2": 54.7, "lowest_plasma_frequency_eV": 0.98, "highest_plasma_frequency_eV": 1.04, "resistivity_times_mean_free_path_along_best_axis_1e-16_ohm_m2": 50.1, "resistivity_times_mean_free_path_along_worst_axis_1e-16_ohm_m2": 58.8}, "structure": {"cell": {"a": 10.233, "b": 8.322, "c": 7.193}, "sites": [["Ti", "4c", 0.0046, 0.25, 0.0224], ["Ti", "4c", 0.2368, 0.25, 0.32], ["Ti", "4c", 0.2801, 0.25, 0.8291], ["Ti", "8d", 0.0589, 0.0632, 0.7059], ["Sb", "4c", 0.4748, 0.25, 0.0893], ["Sb", "8d", 0.177, 0.5089, 0.0671]], "relaxed_in": "r²SCAN", "starting_structure": "a measured one from the Crystallography Open Database"}, "ground_state": {"method": "r²SCAN", "program": "dft", "energy_above_hull_meV_per_atom": 0, "magnetic_order": "antiferromagnetic", "kind_of_order_is_decided_in_this_method": false}, "notes_on_the_results": {"notes": ["The plasma frequency is 1.04 eV along a, 0.99 along b and 0.98 along c, with a root mean square of 1.00. On their own k-mesh, these sums have 0.70 states per eV and atom at the Fermi level.", "The resistivity times λ is 50.1 × 10⁻¹⁶ Ω m² along a, 55.9 along b and 58.8 along c, with a harmonic mean of 54.7.", "These figures aren't quite converged: between the two densest k-meshes that were used, the lowest, the middle and the highest plasma frequency differ by 0.05, 0.04 and 0.03 eV, and their root mean square by 4%.", "The remaining notes are on the crystal's structure and ground state.", "Learned potentials relaxed some other structures of this formula and put them higher, and DFT didn't calculate them, so one may still be lower.", "The magnetic order is undecided, since the lowest states are too close to rank with confidence. DFT often gives a metal weak moments that the real one lacks, so this one's may not be real.", "In its magnetic order, a distortion strains the crystal by up to 0.3% and shifts atoms by up to 0.04 Å, which is averaged out in the structure that is given."]}, "run_times": {"this_property": ["r²SCAN single point with band energies, 19 runs (64 atoms, 105 k-points, spin-polarised): from 6.3 min (bands at 26 k-points) to 17 min (bands at 168 k-points) on 16 vCPUs (AMD EPYC), summing to 4.3 h.", "BoltzTraP2, band interpolation and Boltzmann transport, 5 runs (64 atoms, 58 bands): from 6 s (148 irreducible k-points) to 13 s (1,008 irreducible k-points) on 4 vCPUs, summing to 40 s.", "Together these used 69 vCPU-hours."]}}